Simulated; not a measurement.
{"defect": "F in place of O", "place": "9.9 Å from the electrode's outer plane at interface 1, in the monoclinic HfO₂", "stack": "monoclinic HfO₂(010) between TiN(001) electrodes", "series": ["F in place of O, in a stack of monoclinic HfO₂(010) between TiN(001) electrodes, by its depth", "Impurities in place of O in the middle of the oxide, in a stack of monoclinic HfO₂(010) between TiN(001) electrodes, by the element", "F in place of O in the middle of the oxide, for monoclinic HfO₂ between electrodes, by the electrode"], "model": "The clean cell has 288 atoms and an area of 107 Å², with sides of 10.6 and 10.7 Å. It repeats the electrode and the oxide with no vacuum, so it's a shorted capacitor with two interfaces, whose outer planes of metal are 21.5 Å apart. The electrode is 5 atomic planes of rock-salt TiN(001). It's strained by +2.5% and −3.0% in the plane, to fit the oxide, which has r²SCAN's lattice. The oxide has its exact formula, with no further oxygen for the electrode. From interface 1 to 2, its planes of 8 cations have 12, 12, 16, 16, 16, 16, 13 and 11 O atoms before, between and after them. The electrode has drawn O outwards, so that the oxide's outer layers are rebuilt and have O vacancies of their own. The learned potential PET-MAD annealed its faces from 2200 K, with springs that kept the electrode whole and the layers from mixing. r²SCAN took the lowest of 3 such stacks, tried 14 local disturbances on it (none of the last round lowered it by over 0.06 eV), and relaxed its atoms and period. It is one model, and a real interface has many structures. ", "method": "Plane-wave PAW DFT, with waves that fade out about a cutoff of 510 eV and end at 561, a shifted 2×2×1 k-mesh and 0.2 eV of Gaussian smearing, extrapolated to none. The meta-GGA r²SCAN and the screened hybrid HSE06 each relaxed all the atoms, and the meta-GGA LAK is a single point on r²SCAN's structures. Each functional's last run had a search for lower electronic states, and a free spin unless a note says otherwise. A hybrid gives the oxide the widest gap of these, and is the least suited to the metal. The learned potential PET-MAD relaxed 12 starts at this site. r²SCAN relaxed 1 of the resulting forms, and then the lowest with its ions moved as for a higher and a lower charge. HSE06 began from r²SCAN's lowest, from any near rival of another charge, and with those moves if a level lay near the Fermi level. Before r²SCAN's lowest form was chosen, another learned potential relaxed 64 distortions of the best so far, which gave no new form to try. The lattice is the clean stack's. Every formation energy includes r²SCAN's step to a 4×4×1 mesh, which is −0.02 eV. The oxide's band edges are its bulk's in the same functional, lined up by the potential at its inner atoms. The cell is neutral, so any charge on the defect comes from the electrodes, whose Fermi level sets it. Every value is for this cell's 9.4 × 10¹³ defects per cm², with no correction to a lone defect. Inside the oxide that density favours smaller charges, lowers a positive defect's levels and raises a negative one's. No value has vibrations or temperature.", "known_errors": "Against 10 measured barriers for electrons, in stacks with stoichiometric interfaces, HSE06 was 1.34 eV off on average (42% of their size), mostly too low. That failed our check, as it did no better between like cases than predicting no change. Against 8 measured barriers for electrons, in stacks with oxidised interfaces, HSE06 was 0.80 eV off on average (25% of their size), mostly too low. That failed our check, as it did no better between like cases than predicting no change. A defect's shift of the barrier had the measured sign in 9 of 9 cases in HSE06, as a median over sites, though 7 of those medians were under 0.1 eV. No formation energy or size of a shift was checked. Where this model's barriers differ from a real gate's, a defect inside the oxide can take another charge there, and its energy differs by about its charge times that. In r²SCAN, doubling the cell's area (at one k-point) lowered the formation energies of charged defects inside the oxide by 0.07 to 0.21 eV in HfO₂ (four cases, averaging 3.5% of their mean size) and by 0.4 to 0.5 eV in SiO₂ (three, 23%). It moved two in amorphous Al₂O₃ by −0.1 and +0.7 eV, the second of which had rebuilt the small cell's glass, and two at an interface by up to 0.06 eV. A harder search, from other random starts, agreed within 0.02 eV in 22 of 23 sampled cases, and lowered one O vacancy in a glass by 1.4 eV (23%). Both used only PET-MAD. Further starts from another learned potential lowered 5 of 50 cases by over 0.1 eV, by a median of 0.4 eV (19%) and up to 4.8, and the method says whether this case had those. No search annealed, so a lower form can still be missed, above all in a glass.", "notes": ["The clean oxide has filled states of its own in its gap, 0.6 eV under the Fermi level in r²SCAN."], "conventions": "A formation energy exchanges atoms with F₂ molecules and O₂ molecules. Edges and peaks count from the Fermi level, and the near atoms' places from the defect, with z rising through the oxide from interface 1 to 2. The barrier runs from the Fermi level to the oxide's conduction edge, and HSE06's is for its own relaxed stack. The bands' shift fades towards a far electrode because the two are shorted. A peak is one in the density of Kohn–Sham states on the oxide's atoms near the defect, between −5 and +2.8 eV, and isn't a charge transition level. An orbital of both spins that lay wholly on those atoms would count as two states. The defect's charge state counts from the clean site, and is inferred from the count of electrons, the spin and the electrode's gain of Bader electrons, where those agree. Other charge states are given if they were found within 0.7 eV in r²SCAN, or 0.35 in HSE06. The electrode's gain is a tenth to four fifths of the charge, since the oxide's polarisation offsets part of it, and its outer layer can take part.", "the_site_in_the_clean_stack_in_r²SCAN": [{"atom": "O198", "bonds_angstrom": ["Hf 2.02", "Hf 2.04", "Hf 2.13"], "bader_charge": -1.34}], "formation_energy_eV": {"HSE06": 1.09, "LAK": 1.03, "r²SCAN": 1.03}, "inferred_charge_state": {"HSE06": "+1", "LAK": "+1", "r²SCAN": "+1"}, "agreement_of_the_functionals": {"formation_energy": "the same sign in all, with a spread of 0.06 eV, or 6% of its mean size"}, "relaxed_structure": {"HSE06": {"bonds_angstrom": {"F289": {"Hf206": 2.15, "Hf182": 2.15, "Hf202": 2.28}}, "largest_move_of_a_host_atom_angstrom": {"within 5 Å": 0.14, "beyond": 0.07}, "near_atoms_angstrom": {"F289": [0.0, 0.0, 0.0], "Hf206": [0.02, -1.79, 1.18], "Hf182": [-0.97, 1.16, -1.53], "Hf202": [1.82, 1.15, 0.74], "O192": [0.52, 2.4, -0.41], "O210": [1.7, -0.62, 1.75], "O186": [-2.61, 0.04, -0.76], "O174": [-0.95, -0.59, -2.51], "O222": [-0.91, -0.61, 2.54], "O185": [2.67, 0.1], "O194": [-1.28, -2.54, -0.35], "O189": [1.36, -2.5, -0.44], "O218": [0.38, 1.97, 2.2], "O196": [-2.14, 2.52, -0.36], "O170": [0.36, 1.94, -2.91], "Hf208": [-0.86, 3.38, 1.12], "Hf178": [-2.65, -1.69, -1.91]}}, "r²SCAN": {"bonds_angstrom": {"F289": {"Hf206": 2.15, "Hf182": 2.15, "Hf202": 2.28}}, "largest_move_of_a_host_atom_angstrom": {"within 5 Å": 0.14, "beyond": 0.07}}}, "electrons": {"HSE06": {"oxide_edges_nearest_the_defect_in_the_clean_stack_eV": {"valence": -4.62}, "those_edges_as_the_layer_of_defects_shifts_them_eV": {"valence": -4.97, "conduction": 0.71}, "peaks_that_it_adds_in_that_gap": "none found", "bader_electrons_gained_by_the_electrode": 0.46, "bader_charges": {"F289": -0.81, "Hf206": 2.77, "Hf182": 2.78, "Hf202": 2.78}, "their_changes_from_the_clean_stack": {"Hf206": 0.0, "Hf182": 0.01, "Hf202": 0.0}, "spin_on_the_near_atoms_muB": 0.0, "shift_of_the_oxide's_bands_eV_by_distance_from_that_interface": {"5 Å": -0.2, "8 Å": -0.31, "12 Å": -0.35, "15 Å": -0.25, "17 Å": -0.17}}, "LAK": {"oxide_edges_nearest_the_defect_in_the_clean_stack_eV": {"valence": -3.95}, "those_edges_as_the_layer_of_defects_shifts_them_eV": {"valence": -4.29, "conduction": 0.51}, "peaks_that_it_adds_in_that_gap": "none found", "bader_electrons_gained_by_the_electrode": 0.44, "bader_charges": {"Hf206": 2.78, "Hf182": 2.79, "Hf202": 2.78}, "their_changes_from_the_clean_stack": {"Hf206": 0.0, "Hf182": 0.01, "Hf202": 0.0}, "spin_on_the_near_atoms_muB": 0.0, "shift_of_the_oxide's_bands_eV_by_distance_from_that_interface": {"5 Å": -0.2, "8 Å": -0.31, "12 Å": -0.34, "15 Å": -0.26, "17 Å": -0.17}}, "r²SCAN": {"oxide_edges_nearest_the_defect_in_the_clean_stack_eV": {"valence": -3.8}, "those_edges_as_the_layer_of_defects_shifts_them_eV": {"valence": -4.13, "conduction": 0.45}, "peaks_that_it_adds_in_that_gap": "none found", "bader_electrons_gained_by_the_electrode": 0.43, "bader_charges": {"F289": -0.8, "Hf206": 2.73, "Hf182": 2.73, "Hf202": 2.73}, "their_changes_from_the_clean_stack": {"Hf206": 0.0, "Hf182": 0.01, "Hf202": 0.0}, "spin_on_the_near_atoms_muB": 0.0, "shift_of_the_oxide's_bands_eV_by_distance_from_that_interface": {"5 Å": -0.19, "8 Å": -0.3, "12 Å": -0.33, "15 Å": -0.25, "17 Å": -0.17}}}, "run_times": ["search of the defect's forms with the learned potential PET-MAD (288 atoms): 186 s on 16 vCPUs (AMD EPYC).", "relaxation with r²SCAN (288 atoms): 193 s on 16 vCPUs (AMD EPYC).", "single point with r²SCAN, 4 runs (288 atoms): 371 to 1,273 s each on 32 vCPUs (AMD EPYC, Intel Xeon).", "relaxation with r²SCAN, 3 runs (288 atoms): 468 to 829 s each on 32 vCPUs (AMD EPYC, Intel Xeon).", "relaxations with a learned potential, and not DFT (288 atoms): 7 s on one shared H100.", "single point with HSE06, 3 runs (288 atoms): 215 to 276 s each on one H200.", "relaxation with HSE06, 2 runs (288 atoms): 38 to 68 s each on one H200.", "single point with LAK, 2 runs (288 atoms): 1,003 to 1,055 s each on 32 vCPUs (AMD EPYC, Intel Xeon)."]}